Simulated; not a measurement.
{"formula": "LiSr3TaO6", "space_group": "R-3c", "property": "elastic stiffness", "method": {"name": "r²SCAN, from the stresses under strains of about 1% with the atoms relaxed, at 0 K", "program": "dft", "known_error": "In our tests of r²SCAN on semiconductors and insulators without moments, the bulk modulus was typically 6% from the measured one (167 crystals), and the shear modulus 4%, mostly too high (57)."}, "notes": ["The constants are the independent ones, in Voigt's notation, with x along a and y in the plane of a and b.", "The first three moduli are a polycrystal's, as Hill's means of Reuss's and Voigt's bounds, and they give the sound speeds and the Debye temperature. The hydrostatic bulk modulus is a single crystal's, in the limit of zero pressure. The minimum conductivity is Cahill's estimate of what vibrations alone would carry in the same solid fully disordered, at high temperature, and isn't the crystal's.", "An elastically stable crystal can still have unstable vibrations.", "The values leave out spin–orbit coupling.", "The remaining notes are on the crystal's structure and ground state.", "In a wide-gap oxide of Ti, V, Nb, Ta, Mo or W, the gap in r²SCAN is typically 0 to 15% below the measured edge of absorption, by our tests."], "values": {"bulk_modulus_GPa": 102, "shear_modulus_GPa": 53.1, "young_modulus_GPa": 136, "poisson_ratio": 0.28, "elastically_stable": true, "elastic_constants_GPa": {"C11": 187, "C12": 82.2, "C13": 48.2, "C33": 187, "C44": 45.7, "C14": -5.5}, "density_g_per_cm3": 5.85, "hydrostatic_bulk_modulus_GPa": 102, "bulk_modulus_bounds_GPa": [102, 102], "shear_modulus_bounds_GPa": [51.9, 54.3], "universal_anisotropy_index": 0.24, "bulk_over_shear_modulus": 1.92, "young_moduli_along_x_y_z_GPa": [146, 146, 170], "linear_compressibilities_along_x_y_z_per_TPa": [3.04, 3.04, 3.78], "longitudinal_sound_speed_km_per_s": 5.43, "transverse_sound_speed_km_per_s": 3.01, "mean_sound_speed_km_per_s": 3.36, "debye_temperature_K": 414, "minimum_lattice_thermal_conductivity_W_per_m_K": 1.1}, "structure": {"cell": {"a": 9.81, "c": 11.176}, "sites": [["Li", "6a", 0, 0, 0.25], ["Sr", "18e", 0.3521, 0, 0.25], ["Ta", "6b", 0, 0, 0], ["O", "36f", 0.0246, 0.1761, 0.3957]], "relaxed_in": "r²SCAN", "starting_structure": "a calculated one from the Materials Project"}, "ground_state": {"method": "r²SCAN", "program": "dft", "energy_above_hull_meV_per_atom": 0, "magnetic_order": "none"}, "run_times": {"this_property": ["r²SCAN relaxation in a fixed cell for the elastic constants, 5 runs (22 atoms, 54 k-points): from 5 s (1 step) to 18 s (5 steps) on 16 vCPUs (AMD EPYC), summing to 68 s."]}}